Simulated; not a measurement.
{"formula": "ZnPt(CN)4", "space_group": "P4_2/mcm", "property": "surface energy and band edges", "of": {"face": "(1 1 1)", "terminations": ["ZnCN, with 2 N at 0.30 Å beneath it as cut", "Pt, with ZnCN at 0.93 Å beneath it as cut"]}, "method": {"name": "r²SCAN on a slab", "program": "dft"}, "notes": ["The cut breaks 1.9 Pt–C (1.97 Å) and 1.9 Zn–N (1.95 Å) bonds per nm², for the two new faces together.", "The slab's two sides differ, so its energy and stress are their means, and any pair of numbers is in the order of the terminations.", "The slab is bare and stoichiometric. A learned potential (PET-OMat) chose its cut.", "The values leave out spin–orbit coupling.", "The remaining notes are on the crystal's structure and ground state.", "The gap in r²SCAN is typically 20 to 30% too narrow, by our tests.", "With spin–orbit coupling a gap in r²SCAN is usually too narrow, so it needn't be nearer the real one than the gap without."], "caution": "Some of these results are doubtful; see the notes after them.", "structure": {"cell": {"a": 5.357, "c": 13.429}, "sites": [["Zn", "2b", 0, 0, 0.25], ["Pt", "2c", 0.5, 0.5, 0], ["C", "8o", 0.3154, 0.3154, 0.1033], ["N", "8o", 0.2055, 0.2055, 0.1631]], "relaxed_in": "r²SCAN", "starting_structure": "a measured one from the Crystallography Open Database", "slab": {"atoms": 100, "thickness_A": 18.2, "surface_cell": {"a": 7.58, "b": 14.46, "gamma": 74.8}}}, "values": {"mean_surface_energy_J_per_m2": null, "ionisation_energy_eV": null, "electron_affinity_eV": null}, "ground_state": {"method": "r²SCAN", "program": "dft", "energy_above_hull_meV_per_atom": 225, "magnetic_order": "none"}, "notes_on_the_results": {"notes": ["As cut, the slab has an electric field inside, from a polar cut or from charge that passes between its sides, and it wasn't relaxed. Another termination of this face needn't have one. Such a field tilts a slab's levels, and makes its energy depend on its thickness. So its figures are unreliable, and none is given as a value."], "on_the_method": {"known_error": "None applies, since it gives no value."}}, "run_times": {"this_property": ["The learned potential PET-OMat, first guess at the structure, which DFT may not use (20 atoms): 16 s on 4 vCPUs (Intel Xeon).", "The learned potential PET-OMat, screening and relaxations of candidate slabs, 4 runs: from 3.2 min (at most 128 atoms, 1 face) to 15 min (at most 128 atoms, 12 faces) on 16 vCPUs (AMD EPYC), summing to 29 min.", "r²SCAN relaxation in a fixed cell, 8 runs (cell with vacuum): from 19 s (60 atoms, 3 k-points, 5 steps) to 8.0 min (200 atoms, 4 k-points, 11 steps) on 16 vCPUs (Intel Xeon), summing to 19 min.", "r²SCAN single point, 18 runs: from 10 s (60 atoms, 3 k-points, cell with vacuum) to 6.8 min (100 atoms, 32 k-points, cell with vacuum) on 16 vCPUs, summing to 28 min.", "r²SCAN single point, 3 runs: from 19 s (20 atoms, 48 k-points) to 28 s (40 atoms, 20 k-points) on 4 vCPUs (Intel Xeon), summing to 70 s.", "r²SCAN single point with band energies, 4 runs (cell with vacuum): from 2.0 min (100 atoms, 8 k-points, bands at 18 k-points) to 6.3 min (200 atoms, 4 k-points, bands at 14 k-points) on 16 vCPUs (Intel Xeon), summing to 13 min.", "r²SCAN single point with band energies (20 atoms, 16 k-points, bands at 1 k-point): 7 s on 4 vCPUs (Intel Xeon).", "HSE06 single point with band energies (20 atoms, 16 k-points, bands at 2 k-points): 12 s on 16 vCPUs (AMD EPYC).", "HSE06 single point, 4 runs (cell with vacuum): from 98 s (60 atoms, 3 k-points) to 18 min (120 atoms, 4 k-points) on 16 vCPUs (Intel Xeon), summing to 25 min.", "Together these used 30 vCPU-hours.", "These runs were for 6 cuts of its faces together."]}}